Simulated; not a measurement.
{"formula": "EuTe", "space_group": "Pm-3m", "property": "plasma frequency and Fermi velocity", "method": {"name": "r²SCAN+rVV10", "program": "The DFT code and BoltzTraP2 26.3.1", "known_error": "In our tests on 28 metals, its plasma frequencies missed the measured ones by 13% in the median and were mostly too high, most of all in the magnets Fe and FeSn, at 1.7 and 2.6 times the measured."}, "notes": ["BoltzTraP2 interpolated the bands from 14280 irreducible k-points. The sums over the Fermi surface are at 300 K, without spin–orbit coupling. The plasma frequency is Drude's, unscreened. All electrons are taken to have one mean free path λ, which isn't calculated. Correlations that make electrons heavier are left out.", "These are the figures of the magnetic order that is given, and can change much with that order.", "The remaining notes are on the crystal's structure and ground state.", "A real form can lie above another if it is made at high pressure or temperature. DFT can also misrank two forms, as r²SCAN puts rutile above anatase, and hcp Co above bcc.", "r²SCAN can make the volume of a compound of divalent Eu 5% too small."], "caution": "Some of these results are doubtful; see the notes after them.", "values": {"plasma_frequency_eV": 1.35, "rms_fermi_velocity_1e5_m_per_s": 3.29, "resistivity_times_mean_free_path_1e-16_ohm_m2": 96.1, "spin_polarisation_of_current_percent": 100}, "structure": {"cell": {"a": 3.968}, "sites": [["Eu", "1a", 0, 0, 0], ["Te", "1b", 0.5, 0.5, 0.5]], "relaxed_in": "r²SCAN+rVV10", "starting_structure": "a calculated one from the Materials Project"}, "ground_state": {"method": "r²SCAN+rVV10", "program": "dft", "energy_above_hull_meV_per_atom": 254, "magnetic_order": "ferromagnetic"}, "notes_on_the_results": {"notes": ["The mean plasma frequency is 1.35 eV for the majority spin and 0.00 eV for the minority spin, which add in squares. In these sums the two spins have 0.20 and 0.00 states per eV and atom. With one relaxation time, the current's spin polarisation is 100%, in favour of the majority spin.", "r²SCAN+rVV10 puts europium's filled 4f states too high, so the real crystal may be a semiconductor, with no Fermi surface.", "In this method it has few carriers, whose number rests on a slight overlap of the bands, so these figures are only rough.", "The remaining notes are on the crystal's structure and ground state.", "The crystal lies 254 meV per atom above another structure of this formula, a measured one (COD 1010578) in space group Fm-3m.", "r²SCAN puts europium's filled 4f states too high, which often closes a gap, and then makes its magnetic order unreliable. In that functional the crystal's electrons nearly fill whole bands, so the real one may well be a semiconductor.", "Spin–orbit coupling takes the ground state's density of states at the Fermi level from 0.23 to 0.52 per eV per atom. So large a change may come from a sharp peak, and is then unreliable.", "r²SCAN+rVV10 can choose the wrong magnetic order in a metal."]}, "run_times": {"this_property": ["r²SCAN+rVV10 single point with band energies, 9 runs (2 atoms, 3,456 k-points, spin-polarised): from 9 s (bands at 60 k-points) to 23 s (bands at 320 k-points) on 4 vCPUs, summing to 2.3 min.", "r²SCAN+rVV10 single point with band energies, 18 runs (2 atoms, 3,456 k-points, spin-polarised): from 10 s (bands at 728 k-points) to 15 s (bands at 1,300 k-points) on 16 vCPUs (Intel Xeon), summing to 3.8 min.", "BoltzTraP2, band interpolation and Boltzmann transport, 5 runs (2 atoms, 11 bands): from 10 s (330 irreducible k-points) to 58 s (1,938 irreducible k-points) on 4 vCPUs, summing to 1.8 min.", "BoltzTraP2, band interpolation and Boltzmann transport, 2 runs (2 atoms, 11 bands): 5.4 min (5,200 irreducible k-points) and 37 min (14,280 irreducible k-points) on 32 vCPUs (AMD EPYC).", "Together these used 24 vCPU-hours."]}}